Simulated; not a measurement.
{"formula": "CaGeSeO6", "space_group": "P312", "property": "electronic permittivity and Born charges", "method": {"name": "HSE06 perturbation theory, with the ions held, on the structure from r²SCAN", "program": "dft", "known_error": "In our tests of HSE06 on 19 crystals without moments, the electronic permittivity was typically 2% from the measured one, and at worst 35% too low."}, "notes": ["The indices and the reflectance, at normal incidence, hold well below the gap and above the vibrations, and the polarisability is by Clausius and Mossotti's relation. A single permittivity is a mean over directions, and the single index and the reflectance follow from the mean electronic permittivity. The principal indices are listed lowest first, and the birefringence is their spread.", "Tensors have x along a and y in the plane of a and b, and a Born tensor is that of the atom at its site's listed position, with a row for each direction of the field.", "The structure's stability wasn't tested in HSE06.", "The remaining notes are on the crystal's structure and ground state.", "The gap in r²SCAN is typically 20 to 30% too narrow, by our tests."], "values": {"electronic_permittivity": 3.26, "refractive_index": 1.81, "principal_refractive_indices": [1.694, 1.859, 1.859], "birefringence": 0.165, "reflectance_below_the_gap": 0.082, "electronic_polarisability_Å3_per_formula_unit": 10.7, "electronic_permittivity_tensor": [[3.45, 0, 0], [0, 3.45, 0], [0, 0, 2.87]], "born_charges_e": [{"site": "Ca", "mean": 2.64, "tensor": [[2.38, 0, 0], [0, 2.38, 0], [0, 0, 3.15]]}, {"site": "Ge", "mean": 3.72, "tensor": [[4.47, 0, 0], [0, 4.47, 0], [0, 0, 2.24]]}, {"site": "Se", "mean": 4.55, "tensor": [[5.15, 0, 0], [0, 5.15, 0], [0, 0, 3.34]]}, {"site": "O", "mean": -1.82, "tensor": [[-1.62, -0.09, 0.35], [-0.06, -2.38, 0.1], [0.41, 0.12, -1.46]]}]}, "structure": {"cell": {"a": 4.871, "c": 5.08}, "sites": [["Ca", "1a", 0, 0, 0], ["Ge", "1d", "1/3", "2/3", 0.5], ["Se", "1f", "2/3", "1/3", 0.5], ["O", "6l", 0.3824, 0.0131, 0.7028]], "relaxed_in": "r²SCAN", "starting_structure": "a calculated one from the Open Quantum Materials Database"}, "ground_state": {"method": "r²SCAN", "program": "dft", "energy_above_hull_meV_per_atom": 84, "magnetic_order": "none"}, "run_times": {"this_property": ["HSE06 single point (9 atoms, 3×3×3 k-mesh): 10 s on 16 vCPUs (Intel Xeon).", "HSE06 DFPT permittivity and Born charges with their ground state (9 atoms, 3×3×3 k-mesh, further k-points of its own for the field's response): 40 s on 16 vCPUs (Intel Xeon).", "Together these used 13 vCPU-minutes."]}}